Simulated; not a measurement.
{"formula": "C8H24As6BiN2RbS12", "space_group": "R-3", "property": "refractive index and optical absorption", "method": {"name": "r²SCAN with spin–orbit coupling, by independent particles, with the shift that would give HSE06's gap without the coupling, and without excitons, local fields or phonons", "program": "dft", "known_error": "In our tests it missed 15 measured gaps of compounds of Tl, Pb or Bi by 0.4 eV on average, mostly too low, and eight refractive indices were 4% too high."}, "notes": ["Each transition is smeared by 0.1 eV, which limits how well an onset is placed.", "Local fields, which are strong in a molecule or a molecular ion, would lower the index most along its bonds, and can halve the birefringence.", "The remaining notes are on the crystal's structure and ground state.", "Without spin–orbit coupling, the gap in r²SCAN+rVV10 of a compound of Pb, Bi or Po can be far wider than the real one, as it is in PbTe and Bi₂Te₃.", "With spin–orbit coupling a gap in r²SCAN+rVV10 is usually too narrow, so it needn't be nearer the real one than the gap without."], "values": {"refractive_index_at_long_wavelengths": 2.34, "electronic_permittivity": 5.45, "refractive_index_at_589_nm": 2.55, "refractive_index_at_589_nm_by_polarisation": {"across c": 2.68, "along c": 2.28}, "birefringence_at_long_wavelengths": 0.293, "birefringence_at_589_nm": 0.398, "abbe_number": 5.0, "onset_of_direct_absorption_at_1_per_μm_eV": 2.76, "onset_above_band_gap_eV": 0.21, "onset_of_direct_absorption_at_10_per_μm_eV": 2.76, "direct_absorption_at_589_nm_per_μm": 0, "efficiency_of_an_ideal_solar_cell_0.5_μm_thick_by_direct_absorption_percent": 7.0}, "structure": {"cell": {"a": 9.759, "c": 27.915}, "sites": [["Rb", "3a", 0, 0, 0], ["Bi", "3b", 0, 0, 0.5], ["C", "6c", 0, 0, 0.2565], ["C", "18f", 0.0317, 0.1574, 0.672], ["As", "18f", 0.0467, 0.2174, 0.1395], ["N", "6c", 0, 0, 0.3101], ["H", "18f", 0.0212, 0.1149, 0.2442], ["H", "18f", 0.021, 0.153, 0.6332], ["H", "18f", 0.0522, 0.8154, 0.3108], ["H", "18f", 0.088, 0.5725, 0.3495], ["S", "18f", 0.0202, 0.2462, 0.4412], ["S", "18f", 0.048, 0.2308, 0.903]], "relaxed_in": "r²SCAN+rVV10", "starting_structure": "a calculated one from the Materials Project"}, "ground_state": {"method": "r²SCAN+rVV10", "program": "dft", "energy_above_hull_meV_per_atom": 51, "magnetic_order": "none"}, "notes_on_the_results": {"notes": ["Every transition is moved up by 0.48 eV, which without the coupling would make the least direct gap 3.04 eV, as in HSE06. The coupling narrows r²SCAN's least direct gap by 0.27 eV, to 2.28 eV, which the shift makes 2.76 eV. It narrows r²SCAN's band gap by 0.23 eV, and the same change turns the 2.78 eV in HSE06 into 2.55 eV.", "Up to 10 eV, the mean ε₂, smoothed by 0.1 eV, has peaks of 8.5 at 4.7 eV and 4.7 at 6.8 eV.", "Sunlight (AM1.5G) offers 5.6 mA/cm² above the band gap of 2.55 eV, of which a film 500 nm thick on a mirror, with no reflection at its front, absorbs 3.4 by direct transitions. With only the radiative loss of a perfect absorber with that gap, a film's efficiency would be 7.0%.", "Without the coupling, by the same functional and shift, absorption would reach 1 per μm at 3.04 eV, which is 0.26 eV above its band gap of 2.78 eV; the index at 589 nm would be 2.48; the Abbe number would be 9.2; a film's efficiency would be 3.7%."]}, "run_times": {"this_property": ["r²SCAN single point, 2 runs (54 atoms): 8 s (16 k-points) and 13 s (4×4×4 k-mesh) on 16 vCPUs (AMD EPYC).", "r²SCAN single point with band energies, 2 runs (54 atoms, 16 k-points): 20 s (bands at 33 k-points) and 24 s (bands at 35 k-points) on 16 vCPUs (AMD EPYC).", "HSE06 single point with band energies (54 atoms, 16 k-points, bands at 4 k-points): 70 s on 16 vCPUs (AMD EPYC).", "r²SCAN+SOC single point with band energies (54 atoms, 16 k-points, with a search for the band edges over many further k-points): 26 s on 16 vCPUs (AMD EPYC).", "r²SCAN+SOC single point with independent-particle optics (54 atoms, 50 k-points, 400-point k-mesh for the optics, 578 bands): 9.9 min on 16 vCPUs (AMD EPYC).", "r²SCAN single point with independent-particle optics, 2 runs (54 atoms, 289 bands): 27 s (25 k-points, k·p interpolation between the k-points) and 97 s (50 k-points, 400-point k-mesh for the optics) on 16 vCPUs (AMD EPYC).", "Together these used 3.9 vCPU-hours."]}}